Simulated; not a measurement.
{"fragment": "CH3CH2O", "formula": "C2H5O", "covered_by": "CH2CHCH2*, 3 in the cell, or 3.0 a nm²", "face": "Rh(111)", "about": "Part of a network of reactions for the thermal atomic layer deposition of Rh on itself. The slab was cut from the crystal at rev-vdW-DF2's lattice (a = 3.811 Å), and is 6.6 Å thick, with its lowest 50% of atoms held. In rev-vdW-DF2's tests of this slab with Cl, CO and an adatom, a finer k-mesh than the energies' moved an energy of adsorption by up to 0.01 eV (0.6%), a wider cell (where the site was the same) by 0.04 eV (2.1%), and more held layers by 0.06 eV (3.0%), where the percentages are of those energies' mean size. The clean slab has no moment in rev-vdW-DF2, but r²SCAN+rVV10 has a magnetic state that is 3 meV an atom lower, which isn't used.", "method": "Plane-wave PAW DFT in our DFT code. rev-vdW-DF2 made the structures and vibrations, from starts that learned potentials proposed, and r²SCAN+rVV10, optB88-vdW and RPBE are single points on those structures. optB88-vdW is close kin to rev-vdW-DF2, so their agreement shows little. RPBE has no dispersion, so it binds large fragments too weakly, to the slab and to each other. A star marks what is adsorbed. Energies are electronic, with no zero-point energy unless they say so. PET-MAD ran with D3 dispersion. The slab is Rh64, with its lowest 32 atoms held, in a cell of 1.01 nm² by 25 Å, with a dipole correction. Its k-mesh is 2×2 shifted for structures and 3×3 shifted for energies, which are extrapolated from a Gaussian smearing of 0.2 eV. Each energy had a search for lower electronic states. rev-vdW-DF2's also tested for a magnet, and the other methods have spin only where it found one. In a bond or a structure the slab's atoms are marked (s) and the layer's (l), and z is from the slab's highest atom under the layer alone. Atoms count as bonded within 1.22 times the sum of their covalent radii plus 0.1 Å, and hollows of different stacking aren't told apart. Wavenumbers are with the slab held still, so by the reduced mass the stretch of a bond to one of its atoms is too low, by up to about half where that atom is much the lighter. The layer is held still too, so the stretch of a heavy atom's bond to one of its light atoms can be several times too low. The layer's copies are spectators, and whatever the equation names is added to them. Every structure has that same count, which stay whole on the slab but are arranged anew, and its energy is taken against the layer alone, as its own search arranged it, which needn't be the lowest way. What is added can squeeze the spectators into the rest of a small cell, which can cost more than on a wide face at this coverage. Only a metal atom that is added, bare or in a complex, may bond to spectators, and not if one of its ligands is their like. Any other bond to one counts as another species, and so as another step. Whether such a layer would form, or last at a process's temperature, isn't tested here.", "the_layer_alone_in_rev-vdW-DF2": {"copies_by_their_bonds": {"C to 1 Rh (×3)": 3}}, "known_errors": ["Against 9 binding energies of H, O and small molecules on Ru, Rh and Ir, derived from measurements, the mean absolute error was 0.33 eV (29% of the mean size) in rev-vdW-DF2, 0.49 (43%) in r²SCAN+rVV10, 0.33 (29%) in optB88-vdW and 0.29 (25%) in RPBE. In rev-vdW-DF2, all of them were too strong. RPBE's error is mostly that of NH₃ and two alkanes, which it binds too weakly or not at all. In rev-vdW-DF2, 7 differences between them of over 0.2 eV (0.61 on average) were 25% off, and 100% had the right sign. So rev-vdW-DF2 missed our pass mark (0.2 eV and 25%, with differences under 50% off and 85% right in sign). Trends between faces are barely tested. No measured case had a halogen, a precursor or a large ligand, or was on Mo or a compound.", "That check is of clean faces. Among spectators only two values were checked, water's binding among O on Ru and CO's barrier to burning among O on Rh (with 0.44 of a layer, against the measured 0.5), and the mean absolute error was 0.18 eV (20% of the mean size) in rev-vdW-DF2, 0.33 (37%) in r²SCAN+rVV10, 0.18 (21%) in optB88-vdW and 0.27 (30%) in RPBE. These are too few for a pass.", "A lower arrangement may exist. A fragment that is no step's reactant has seldom had such a start.", "Of 161 random states and tops on covered faces, a search twice as long from another seed found one lower by over 0.1 eV for 29 (18%), by 1.12 eV at most, and only a higher one for 25. It found one for 1 of the 2 that had none.", "In 14 random cases with no spin in the narrower cells, VASP's r²SCAN+rVV10 gave the saddles' heights over their two ends within 0.008 eV of this program's on average (1.0% of their mean size), and 0.04 eV at worst."], "search": "The learned potential PET-MAD relaxed 72 starts, and then 48 changes to the lowest. Some were set aside, as it bonded to a spectator (3 starts); it broke up (2 starts); a spectator broke up (1 start). Another learned potential relaxed the lowest again. DFT relaxed 5 of the proposed structures.", "reaction": "2 CH4(g) + H2O(g) → CH3CH2O* + 2.5 H2(g)", "its_energy_eV": {"covered": {"rev-vdW-DF2": 1.38, "r²SCAN+rVV10": 1.38, "optB88-vdW": 1.26, "RPBE": 2.87, "range": "1.61 eV, 93% of their mean size (0.12 eV without RPBE)", "signs": "agree"}, "clean": {"rev-vdW-DF2": 1.19, "r²SCAN+rVV10": 1.19, "optB88-vdW": 1.1, "RPBE": 2.33}}, "rise_from_the_clean_face_eV": {"rev-vdW-DF2": 0.19, "r²SCAN+rVV10": 0.19, "optB88-vdW": 0.16, "RPBE": 0.54, "range": "0.38 eV, 141% of their mean size (0.03 eV without RPBE)", "signs": "agree"}, "in_rev-vdW-DF2": {"bonded": "O to 2 Rh", "bonded_on_the_clean_face": "O to 3 Rh", "bonds_to_the_slab_Å": {"O8–Rh(s)": [2.12, 2.15]}, "own_bonds_Å": {"C1–H2": 1.1, "C1–H3": 1.1, "C1–H4": 1.1, "C1–C5": 1.51, "C5–H6": 1.12, "C5–H7": 1.11, "C5–O8": 1.43}, "bader_charge_e": -0.46, "bader_charges_e": {"C1": 0.02, "H2": 0.0, "H3": -0.0, "H4": 0.0, "C5": 0.49, "H6": -0.01, "H7": -0.0, "O8": -0.96}, "work_function_eV": {"the_layer_alone": 4.13, "with_it": 4.03}, "wavenumbers_cm-1": "54 84 116 185 213 244 329 487 771 856 999 1067 1105 1234 1306 1338 1400 1419 1437 2677 2886 2933 3002 3008", "to_the_nearest_spectators_Å": ["H3–H(l) 2.13", "O8–H(l) 2.38", "O8–H(l) 2.59"], "structure_Å": "C1 0.00 0.00 3.39; H2 -0.04 0.80 4.15; H3 0.90 0.16 2.77; H4 0.09 -0.97 3.90; C5 -1.23 0.04 2.51; H6 -1.31 1.04 2.01; H7 -2.16 -0.09 3.10; O8 -1.19 -0.99 1.53; Rh(s) -2.49 -0.89 -0.15; Rh(s) 0.16 -0.87 -0.14; H(l) 2.90 0.68 2.29; H(l) -0.15 -3.04 2.15; H(l) -3.13 -2.44 2.45"}, "run_times": ["a search for a fragment's layers with the learned potential PET-MAD (136 atoms): 3,012 s on 16 vCPUs (AMD EPYC).", "anneals by molecular dynamics, and relaxations with a learned potential, and not DFT (88 atoms): 107 s on one shared H100.", "relaxations with a learned potential, and not DFT, 2 runs (88 to 96 atoms): 1 s each on one shared H100.", "rev-vdW-DF2 relaxation of a slab in our DFT code, 10 runs (88 to 96 atoms): 83 to 703 s each on 16 vCPUs (AMD EPYC, Intel Xeon).", "rev-vdW-DF2 single point on a slab in our DFT code, with a search for lower electronic states, 3 runs (88 to 96 atoms): 38 to 326 s each on 16 vCPUs (AMD EPYC).", "a search for a fragment's poses with the learned potential PET-MAD (72 atoms): 486 s on 16 vCPUs (AMD EPYC).", "a search for a fragment's poses among spectators with the learned potential PET-MAD (96 atoms): 448 s on 16 vCPUs (AMD EPYC).", "r²SCAN+rVV10 single point on a slab in our DFT code, with a search for lower electronic states, 2 runs (88 to 96 atoms): 129 to 197 s each on 16 vCPUs (AMD EPYC).", "optB88-vdW single point on a slab in our DFT code, with a search for lower electronic states, 2 runs (88 to 96 atoms): 55 to 74 s each on 16 vCPUs (AMD EPYC).", "RPBE single point on a slab in our DFT code, with a search for lower electronic states, 2 runs (88 to 96 atoms): 44 to 66 s each on 16 vCPUs (AMD EPYC, Intel Xeon).", "rev-vdW-DF2 force constants of an adsorbate by finite differences in our DFT code, 2 runs (96 atoms): 487 to 761 s each on 16 vCPUs (Intel Xeon)."]}